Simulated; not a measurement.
{"subject": "Diffusion of one Ru adatom on Mo(110)", "series": ["Adatoms on Mo(110), in which the adatom changes", "Ru adatoms on metals' bcc (110) faces, in which the substrate's metal changes"], "substrate": "The cell has Mo₆₄ and one adatom, in 10.89 × 10.89 Å at 109°, and is 22.2 Å high. It was cut from the bcc crystal (a = 3.143 Å in r²SCAN+rVV10), with close-packed rows along x, and its lowest 32 atoms are held. The clean slab was relaxed in each semilocal method, also from one random shake, which found nothing lower by over 0.02 eV. No other reconstruction was tried, whatever the real face does.", "method": {"r²SCAN+rVV10": "Plane-wave PAW in the DFT code, with a cutoff of 450 eV (the middle of a smooth one), 3 × 3 k-points centred on Γ, Gaussian smearing of 0.15 eV extrapolated to zero, and a dipole correction. Spin is collinear, with a free moment. Each site and saddle is converged to 0.03 eV/Å on DFT's own forces, and each saddle's DFT curvature along its path is negative or nearly zero, unless a doubt says otherwise. Forces had an SCF tolerance of 1e-6 eV an atom, which is looser than the default. Each energy had the default, and the program's search for lower electronic states.", "PBEsol": "Converged in the same way at its own lattice constant (-0.4%), with a cutoff of 420 eV. Its points began at r²SCAN+rVV10's, and it had no search of its own for other sites or paths.", "RPBE": "Converged in the same way at its own lattice constant (+1.0%), with a cutoff of 420 eV. Its points began at r²SCAN+rVV10's, and it had no search of its own for other sites or paths.", "search": "The learned potential PET-MAD-S v1.6.0 and then PET-OMAD-S v1.0.0, corrected to this case's 10 r²SCAN+rVV10 points, proposed the structures. From 6 unlike places it found 1 site and traced 2 paths between sites, and 2 exchanges with one surface atom, of which DFT followed the lowest if it came within about 0.6 eV of the hops. Every energy here is DFT's, but which sites a saddle joins, and the stability of each point in other directions, rest on that corrected potential. An exchange that DFT didn't follow can still end far below the adatom's lowest site.", "left_out": "The energies have no zero-point or thermal part, and no spin–orbit coupling. The cell is neutral, and the surface has no defects but those named."}, "known_errors": ["Against 87 measured barriers on flat faces, mostly of metals, r²SCAN+rVV10's median error is 26% (0.08 eV), more often too high than too low, which misses our mark of 20%. Between cases that share an adatom or a substrate and differ by over 0.1 eV, it has the right order in 169 of 186 pairs, with a mean error of 47% of the mean difference. The measurements have errors too, and those of different laboratories sometimes differ severalfold. On the 67 that all three have, the median errors are 25% in r²SCAN+rVV10, 26% in PBEsol and 19% in RPBE.", "Against 26 measured adsorption energies of metal atoms, nearly all on metals, r²SCAN+rVV10's median error is 26% (0.53 eV; always guessing the measured median gives 15%), and it binds too strongly in 21. That misses our mark of 10%.", "A harder search from other starts, begun on another potential, was made for 24 random cases of this sort. It changed none of 31 barriers by over 0.03 eV, and 2 more had a value in only one of the searches. Rearranged structures are only met by chance, and it met one over 0.1 eV below the usual search's lowest in 1 of those cases. In one its lowest site was 1.6 eV (20%) higher.", "In 15 random cases on flat metals, two more layers with a finer k-mesh and more vacuum changed barriers by a mean of 0.01 eV (2% of their mean size) and at most 0.03 eV, and adsorption energies by a mean of 0.04 eV (1% or less of their mean size) and at most 0.14 eV. In 1 case the larger cell gave no barrier. In one more the two cells' lowest sites were unlike structures, 2.8 eV apart.", "In 11 random cases on flat metals, a wider cell changed barriers by a mean of 0.01 eV (3% of their mean size) and at most 0.07 eV, and adsorption energies by a mean of 0.04 eV (1% of their mean size) and at most 0.11 eV. In one more the two cells' lowest sites were unlike structures, 1.1 eV apart."], "meanings": "An adsorption energy is from the clean slab and the free atom, and is negative where the atom binds. A barrier for hopping is the highest saddle on the lowest route that was found from the adatom's lowest site to a copy of it, less that site's energy. A structure counts as rearranged, and not as a site, if an atom of the slab has left its place, or if the adatom lies over 2 Å below where it would touch the slab from above (by covalent radii).", "energies_eV": {"barrier for hopping, in the easiest direction": {"r²SCAN+rVV10": 0.725, "PBEsol": 0.747, "RPBE": 0.684}, "adsorption energy": {"r²SCAN+rVV10": -6.214, "PBEsol": -7.21, "RPBE": -5.771}}, "agreement_between_methods": ["The barrier for hopping spans 0.063 eV among these 3 methods, or 9% of their mean size.", "The adsorption energy spans 1.439 eV among these 3 methods, or 22% of their mean size.", "They agree on the sign of each energy that more than one of them gives."], "rates_per_second": {"about": "At 25, 100, 250 and 400 °C, for crossing one copy of that saddle from the site that its barrier counts from, by transition-state theory with no tunnelling or recrossing. Every method takes r²SCAN+rVV10's prefactors, which treat the adatom alone, on a held slab, as a quantum harmonic oscillator. The prefactors haven't been checked against measurements, and an error of 0.1 eV in a barrier changes a rate 49-fold at 25 °C and 5.6-fold at 400 °C.", "hopping, in the easiest direction": {"prefactor": "2.0e12, 2.0e12, 2.0e12, 2.0e12 (from vibrations of 1.9, 3.5 and 6.8 THz at the site, and 3.5 and 6.5 THz across the saddle)", "r²SCAN+rVV10": "1.1e0, 3.2e2, 2.0e5, 7.3e6", "PBEsol": "4.6e-1, 1.6e2, 1.2e5, 5.0e6", "RPBE": "5.4e0, 1.1e3, 5.0e5, 1.5e7", "fastest_over_slowest": "12, 7.1, 4, 3"}}, "routes_in_r²SCAN+rVV10": {"barrier for hopping, in the easiest direction": "Routes of this height span the whole plane. On the corrected potential one of them has 1 move, of 2.7 Å, and advances by (0.9, -2.6) Å."}, "sites_and_saddles_in_r²SCAN+rVV10": {"lowest site": {"place": "a long bridge (the lattice's own site)", "nearest_neighbours_A": "2 Mo at 2.37, 1 Mo at 2.80, 1 Mo at 2.81", "height_over_the_clean_slab's_outermost_atom_A": 1.79, "most_displaced_atom_of_the_slab": "Mo, by 0.07 Å", "adatom's_Bader_charge_e": -0.62, "adatom's_Hirshfeld_moment_muB": 0.0, "change_in_the_work_function_eV": -0.27, "atoms_around_the_adatom_A": "Ru 0.00 0.00 0.00; Mo 0.93 1.32 -1.73; Mo -0.93 -1.32 -1.73; Mo 1.81 -1.28 -1.72; Mo -1.81 1.28 -1.72; Mo 0.00 0.00 -3.92"}, "saddle of the hop": {"energy_over_the_lowest_site_eV": 0.725, "place": "a short bridge", "nearest_neighbours_A": "2 Mo at 2.32", "height_over_the_clean_slab's_outermost_atom_A": 1.8, "most_displaced_atom_of_the_slab": "Mo, by 0.11 Å", "adatom's_Bader_charge_e": -0.56, "adatom's_Hirshfeld_moment_muB": 0.38, "cell's_moment_muB": 0.41, "change_in_the_work_function_eV": -0.22, "adatom's_rough_share_of_the_motion_along_the_path": 0.95, "atoms_around_the_adatom_A": "Ru 0.00 0.00 0.00; Mo 1.47 0.02 -1.79; Mo -1.47 -0.02 -1.79; Mo -0.43 -2.53 -1.74; Mo 0.43 2.53 -1.74; Mo 2.29 -2.56 -1.77; Mo -2.29 2.56 -1.77; Mo -0.44 1.29 -3.93; Mo 0.44 -1.29 -3.93"}}, "clean_surface": {"work_function_eV": {"r²SCAN+rVV10": 4.75, "PBEsol": 4.72, "RPBE": 4.43}, "top_layer's_d_band_centre_from_the_Fermi_level_eV": {"r²SCAN+rVV10": {"Mo": -0.22}}}, "free_atom": {"moment_muB": {"r²SCAN+rVV10": 4.0, "PBEsol": 4.0, "RPBE": 4.0}}, "run_times": ["r²SCAN+rVV10 relaxation of a bulk metal in the DFT code (1 atoms): 9 s on 8 vCPUs (AMD EPYC).", "r²SCAN+rVV10 relaxation of a clean slab (64 atoms): 388 s on 16 vCPUs (AMD EPYC).", "search for sites and paths on the learned potential PET-MAD-S v1.6.0 (65 atoms): 303 s on 8 vCPUs (AMD EPYC).", "r²SCAN+rVV10 single points that steer the search in the DFT code, 3 runs (65 atoms): 90 to 329 s each on 16 vCPUs (AMD EPYC).", "search for sites and paths on the learned potential PET-OMAD-S v1.0.0, corrected to the DFT points so far, 4 runs (65 atoms): 50 to 323 s each on 8 vCPUs (AMD EPYC, Intel Xeon).", "r²SCAN+rVV10 points that settle a minimum, and its search for lower states, in the DFT code (65 atoms): 402 s on 16 vCPUs (AMD EPYC).", "r²SCAN+rVV10 points that settle a saddle, and its search for lower states, in the DFT code (65 atoms): 588 s on 16 vCPUs (AMD EPYC).", "r²SCAN+rVV10 single point of a clean slab, with the search for lower states, in the DFT code (64 atoms): 391 s on 16 vCPUs (AMD EPYC).", "r²SCAN+rVV10 states of a free atom in the DFT code (1 atoms): 40 s on 8 vCPUs (AMD EPYC).", "r²SCAN+rVV10 single points for the adatom's vibrations in the DFT code, 2 runs (65 atoms): 160 to 651 s each on 16 vCPUs (AMD EPYC).", "PBEsol relaxation of a bulk metal in the DFT code (1 atoms): 7 s on 8 vCPUs (AMD EPYC).", "PBEsol relaxation of a clean slab, 2 runs (64 atoms): 19 to 195 s each on 16 vCPUs (AMD EPYC).", "PBEsol single point of a clean slab, with the search for lower states, in the DFT code (64 atoms): 199 s on 16 vCPUs (AMD EPYC).", "PBEsol states of a free atom in the DFT code (1 atoms): 14 s on 8 vCPUs (AMD EPYC).", "PBEsol points that settle a minimum, and its search for lower states, in the DFT code (65 atoms): 206 s on 16 vCPUs (AMD EPYC).", "PBEsol points that settle a saddle, and its search for lower states, in the DFT code (65 atoms): 378 s on 16 vCPUs (AMD EPYC).", "RPBE relaxation of a bulk metal in the DFT code (1 atoms): 7 s on 8 vCPUs (AMD EPYC).", "RPBE relaxation of a clean slab, 2 runs (64 atoms): 21 to 323 s each on 16 vCPUs (AMD EPYC).", "RPBE single point of a clean slab, with the search for lower states, in the DFT code (64 atoms): 215 s on 16 vCPUs (AMD EPYC).", "RPBE states of a free atom in the DFT code (1 atoms): 16 s on 8 vCPUs (AMD EPYC).", "RPBE points that settle a minimum, and its search for lower states, in the DFT code (65 atoms): 227 s on 16 vCPUs (AMD EPYC).", "RPBE points that settle a saddle, and its search for lower states, in the DFT code (65 atoms): 412 s on 16 vCPUs (AMD EPYC)."]}